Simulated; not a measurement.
{"formula": "Tl2CaSnCl6", "space_group": "R3", "property": "refractive index and optical absorption", "method": {"name": "r²SCAN+rVV10 by independent particles, moved to HSE06's gap, without excitons, local fields, phonons or spin–orbit coupling", "program": "dft", "known_error": "In our tests on 54 crystals with direct gaps over 1.2 eV, it missed the refractive index measured below the gap by 3% on average, while Abbe numbers were about a quarter too high, and absorption near the edge was often only half the measured."}, "notes": ["If p, d or f levels of Tl form a band edge, spin–orbit coupling mixes them, which can brighten a weak or forbidden transition, though not one that parity forbids, and can shrink the spread between polarisations.", "The onsets rest on HSE06's gap, which is too narrow in such halides, and leave out excitons, which lower a real edge and so take back part of that error. In our tests on five, that gap lay from 1.5 eV under the measured edge of absorption to 0.3 above it.", "In our tests on five halides of Tl or Pb, HSE06's gap with the coupling was 0.4 to 1.0 eV narrower than the measured one.", "Coordinates of k are in the reciprocal axes of the conventional cell.", "The remaining notes are on the crystal's structure and ground state.", "Without spin–orbit coupling, the gap in r²SCAN+rVV10 of a halide of Tl or Pb is typically about 10% too narrow.", "With spin–orbit coupling a gap in r²SCAN+rVV10 is usually too narrow, so it needn't be nearer the real one than the gap without."], "caution": "Some of these results are doubtful; see the notes after them.", "values": {"refractive_index_at_long_wavelengths": 1.95, "electronic_permittivity": 3.8, "refractive_index_at_589_nm": 2.01, "refractive_index_at_589_nm_by_polarisation": {"across c": 2.03, "along c": 1.98}, "birefringence_at_long_wavelengths": 0.041, "birefringence_at_589_nm": 0.043, "abbe_number": 21, "onset_of_direct_absorption_at_1_per_μm_eV": 4.17, "onset_above_band_gap_eV": 0.16, "onset_of_direct_absorption_at_10_per_μm_eV": 4.51, "direct_absorption_at_589_nm_per_μm": 0, "efficiency_of_an_ideal_solar_cell_0.5_μm_thick_by_direct_absorption_percent": 0.0}, "structure": {"cell": {"a": 7.66, "c": 17.806}, "sites": [["Tl", "3a", 0, 0, 0], ["Tl", "3a", 0, 0, 0.5001], ["Ca", "3a", 0, 0, 0.7334], ["Sn", "3a", 0, 0, 0.2344], ["Cl", "9b", 0.0862, 0.7434, 0.8078], ["Cl", "9b", 0.0877, 0.3652, 0.3058]], "relaxed_in": "r²SCAN+rVV10", "starting_structure": "a calculated one from the Alexandria database"}, "ground_state": {"method": "r²SCAN+rVV10", "program": "dft", "energy_above_hull_meV_per_atom": 49, "magnetic_order": "none"}, "notes_on_the_results": {"notes": ["Every transition is moved up by 0.60 eV, which makes the least direct gap 4.01 eV, as in HSE06. That is also its band gap.", "The transition across r²SCAN+rVV10's least direct gap, at the zone-boundary point k = (0, 0, 1.5), is weak: its Kane energy 2|p|²/m is 0.33 eV, as a mean over polarisations (0.00 across c and 0.99 along c). The first transition at that point whose mean Kane energy is 1 eV or more lies 1.11 eV higher.", "Some polarisation reaches 1 per μm at 4.04 eV, and at 4.41 eV all of them do, a spread of 0.37 eV. By axis, it is first reached at 4.41 eV across c and 4.04 eV along c.", "Up to 11 eV, the mean ε₂, smoothed by 0.1 eV, has peaks of 2.0 at 4.7 eV, 3.8 at 5.2 eV, 7.7 at 7.0 eV and 6.2 at 7.8 eV.", "Spin–orbit coupling, which is left out, narrows the least direct gap by 0.15 eV, and may move the onsets by as much."]}, "run_times": {"this_property": ["HSE06 single point with band energies (10 atoms, 3×3×3 k-mesh, bands at 3 k-points): 18 s on 16 vCPUs (Intel Xeon).", "r²SCAN+rVV10 single point with independent-particle optics (10 atoms, 4×4×4 k-mesh, 105 bands, k·p interpolation between the k-points): 46 s on 4 vCPUs (Intel Xeon).", "r²SCAN+rVV10 single point with independent-particle optics (10 atoms, 4×4×4 k-mesh, 1 k-point for the optics, 28 empty bands): 33 s on 4 vCPUs (Intel Xeon).", "Together these used 10 vCPU-minutes."]}}